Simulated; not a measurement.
{"formula": "YAuIn", "space_group": "P-62m", "property": "surface energy and work function", "of": {"face": "(1 1 -2 1)", "terminations": ["AuIn, with Y at 0.50 Å beneath it as cut", "2 Au, with 2 Y at 0.27 Å beneath it as cut"]}, "method": {"name": "r²SCAN on a slab", "program": "dft", "known_error": "In our r²SCAN tests, work functions were 0.2 eV too low on average and up to 0.7 (37 faces of 16 crystals), and five elements' mean surface energies within 21% of measurement; compounds' are untested."}, "notes": ["The surface stress is rough: in our test on one face of a metal, it went from 0.8 to 1.9 N/m with the mesh and the thickness.", "The slab's two sides differ, so its energy and stress are their means, and any pair of numbers is in the order of the terminations.", "The slab is bare and stoichiometric. A learned potential (PET-OMat) chose its cut and starting positions, from which r²SCAN relaxed it, with its middle held. A reconstruction may have been missed, and no other thickness was tried.", "The values leave out spin–orbit coupling."], "caution": "The crystal's structure or ground state is in some doubt; see the notes after the results.", "values": {"mean_surface_energy_J_per_m2": 1.1, "work_function_eV": [4.13, 3.6], "mean_tensile_surface_stress_averaged_over_directions_N_per_m": 1.3, "outer_atoms_move_out_from_slab_middle_A": [{"Au": -0.09, "In": -0.01}, {"Au": -0.23}]}, "structure": {"cell": {"a": 7.756, "c": 3.935}, "sites": [["Y", "3f", 0.4033, 0, 0], ["Au", "1a", 0, 0, 0], ["Au", "2d", "1/3", "2/3", 0.5], ["In", "3g", 0.7378, 0, 0.5]], "relaxed_in": "r²SCAN", "starting_structure": "a measured one from the Crystallography Open Database", "slab": {"atoms": 36, "thickness_A": 11.0, "surface_cell": {"a": 8.7, "b": 8.7, "gamma": 101.1}}}, "ground_state": {"method": "r²SCAN", "program": "dft", "energy_above_hull_meV_per_atom": 0, "magnetic_order": "none"}, "notes_on_the_results": {"notes": ["The cut breaks 12.1 Y–In (3.26 to 3.38 Å), 9.4 Y–Au (3.07 to 3.13 Å) and 6.7 Au–In (2.83 to 2.90 Å) bonds per nm², for the two new faces together.", "The remaining notes are on the crystal's structure and ground state.", "Learned potentials relaxed some other structures of this formula and put them higher, and DFT didn't calculate them, so one may still be lower."]}, "run_times": {"this_property": ["The learned potential PET-OMat, first guess at the structure, which DFT may not use (9 atoms): 10 s on 4 vCPUs (AMD EPYC).", "The learned potential PET-OMat, screening and relaxations of candidate slabs, 3 runs (at most 112 atoms): from 22 s (1 face) to 3.5 min (11 faces) on 16 vCPUs (AMD EPYC), summing to 4.6 min.", "r²SCAN relaxation in a fixed cell, 4 runs (cell with vacuum): from 36 s (18 atoms, 50 k-points, 5 steps) to 1.7 min (36 atoms, 30 k-points, 6 steps) on 16 vCPUs (AMD EPYC), summing to 4.7 min.", "r²SCAN single point, 5 runs: from 30 s (27 atoms, 49 k-points, cell with vacuum) to 88 s (36 atoms, 56 k-points, cell with vacuum) on 16 vCPUs (AMD EPYC), summing to 4.8 min.", "r²SCAN single point, 3 runs (9 atoms): from 26 s (833 k-points) to 97 s (1,176 k-points) on 4 vCPUs (AMD EPYC), summing to 3.4 min.", "Together these used 4.0 vCPU-hours.", "These runs were for 4 cuts of its faces together."]}}